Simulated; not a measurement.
{"formula": "AgCr2S4", "space_group": "Fd-3m", "property": "vacancy", "of": {"defect": "Cr vacancy", "charge": 0}, "method": {"name": "r²SCAN supercell, relaxed in a fixed cell", "program": "dft", "known_error": "In 25 pure metals the vacancy's energy was 0.3 eV from the measured one on average and up to 1.1 eV off; no alloy or metallic compound was checked, and of magnetic compounds only two oxides, whose O vacancies were 0.3 and 0.9 eV too high."}, "notes": ["It is in a ferromagnetic supercell of 56 atoms that repeats every 10.1 Å.", "In the compound the chemical potential of Cr is at most its element's, and wherever it is lower, the vacancy costs less by as much.", "The remaining notes are on the crystal's structure and ground state.", "Without a U, r²SCAN can turn an insulating sulfide or selenide with moments into a metal, as r²SCAN did GaV₄S₈ in our tests, though most such metals had no gap in HSE06 either.", "r²SCAN can give a metal moments that are too large, or that the real one lacks, and can choose the wrong order."], "caution": "The crystal's structure or ground state is in some doubt; see the notes after the results.", "structure": {"origin_choice": 2, "cell": {"a": 10.142}, "sites": [["Ag", "8a", 0.125, 0.125, 0.125], ["Cr", "16d", 0.5, 0.5, 0.5], ["S", "32e", 0.2641, 0.2641, 0.2641]], "relaxed_in": "r²SCAN", "starting_structure": "a calculated one from the Materials Project"}, "values": {"formation_energy_with_its_atom_put_in_its_element_eV": 5.06, "the_same_with_no_atom_moved_eV": 5.4, "element_as": "antiferromagnetic bcc Cr (space group Im-3m)", "change_of_net_moment_muB": -5.8}, "ground_state": {"method": "r²SCAN", "program": "dft", "energy_above_hull_meV_per_atom": 5, "magnetic_order": "ferromagnetic"}, "notes_on_the_results": {"notes": ["Relaxing moves the nearest atoms: 6 S by 0.17 Å outwards.", "A learned potential (PET-OMat) gave DFT its first guess. It also pushed the atoms around this vacancy to look for other minima, and the lowest that it reached in that way led DFT to a higher form. Also relaxed: the same site from a pushed guess, 0.08 eV higher (its largest move is S's 0.52 Å and its shortest new contact is S–S at 2.17 Å).", "The remaining notes are on the crystal's structure and ground state.", "Learned potentials relaxed some other structures of this formula and put them higher, and DFT didn't calculate them, so one may still be lower."]}, "run_times": {"this_property": ["The learned potential PET-OMat, relaxations of a supercell with a vacancy (55 atoms, 1 defect position): 50 s on 16 vCPUs (AMD EPYC).", "r²SCAN relaxation in a fixed cell, 3 runs (3×3×3 k-mesh, spin-polarised): from 40 s to 1.9 min (both of those: 55 atoms, 5 steps) on 16 vCPUs (AMD EPYC), summing to 3.3 min.", "r²SCAN single point, 4 runs (spin-polarised): from 10 s (14 atoms, 8×8×8 k-mesh) to 3.6 min (55 atoms, 128 k-points) on 16 vCPUs (AMD EPYC), summing to 5.8 min.", "r²SCAN single point (14 atoms, 108 k-points, spin-polarised): 14 s on 4 vCPUs (AMD EPYC).", "Together these used 2.6 vCPU-hours.", "Its runs, timed or not, include those on the perfect crystal, but not any shared ones behind its element's energy."]}}